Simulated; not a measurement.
{"formula": "Rb6CaCl8", "space_group": "R-3", "property": "orbital make-up of the electronic states", "method": {"name": "r²SCAN+rVV10, with Löwdin's projections of the states", "program": "our DFT code", "known_error": "In our tests on 61 crystals, our DFT code and VASP agreed within 0.05 eV on a centre and 1 point on a share nine times in ten, but another choice of orbitals often changes a share by 10 to 60% of itself, and typically moves a centre by 0.1 eV, or by 0.3 for an early metal's d and 0.7 for a metal's p."}, "notes": ["Our DFT code projects the states on free atoms' orbitals, made orthogonal by Löwdin's method, and our own script averages over energy, so counts and shares are approximate.", "A shell's centre is the mean energy of the middle 80% of its filled states, over all its element's atoms, and its marks are the means around their 10% and 90% points. Its count includes its share of the bonds, so a formally empty shell has one too.", "Energies are from the valence-band top, and states are counted down to −17 eV. A shell may have gaps between its marks, so its centre is a mean and needn't be a level. Weight in a distant band can pull a mark far out, and the centre too.", "The shares of the highest filled and the lowest empty state are means over any states that are degenerate with them. Those within 0.3 eV can differ, since a flatter band nearby can outweigh that state.", "The empty d shell of Ca is projected on for the shares, and not for the counts.", "The d shell of Ca is wide enough to take in part of the neighbours' states, so its weight in the filled states can be too high.", "These states are calculated without spin–orbit coupling, which would split Rb 4p.", "The remaining notes are on the crystal's structure and ground state.", "The gap of a halide in r²SCAN+rVV10 is typically 25 to 35% too narrow, by our tests."], "caution": "Some of these results are doubtful; see the notes after them.", "structure": {"cell": {"a": 9.436, "c": 18.883}, "sites": [["Rb", "18f", 0.0177, 0.4086, 0.9183], ["Ca", "3a", 0, 0, 0], ["Cl", "6c", 0, 0, 0.3439], ["Cl", "18f", 0.0084, 0.2441, 0.0821]], "relaxed_in": "r²SCAN+rVV10", "starting_structure": "a calculated one from the Alexandria database"}, "values": {"filled_shells": {"Rb 4p": {"electrons_per_atom": 6.0, "centre_eV": -8.51, "lower_mark_eV": -8.8, "upper_mark_eV": -8.4}, "Cl 3p": {"electrons_per_atom": 5.8, "centre_eV": -0.74, "lower_mark_eV": -1.4, "upper_mark_eV": -0.1}}, "shares_within_0.3_eV_of_the_valence_band_top_percent": {"Cl 3p": 97, "the rest": 2}, "shares_within_0.3_eV_of_the_conduction_band_bottom_percent": {"Cl 3p": 2, "the rest": 98}, "shares_of_the_highest_filled_state_percent": {"Cl 3p": 98, "the rest": 2}, "shares_of_the_lowest_empty_state_percent": {"the rest": 100}}, "ground_state": {"method": "r²SCAN+rVV10", "program": "our DFT code", "energy_above_hull_meV_per_atom": 26, "magnetic_order": "none"}, "notes_on_the_results": {"notes": ["The highest energy at which Rb 4p holds most of the states is −8.28 eV, and the next band begins 6.40 eV above that.", "The rest of the states lies in shells that aren't named, such as most elements' outer s, or in no orbital, as between the atoms. At the conduction-band bottom it is so large that the named shells are a poor description. Most metals' empty p shells aren't projected on, so their neighbours' counts and shares take in part of that weight."]}, "run_times": {"this_property": ["Our DFT code, r²SCAN+rVV10 single point with density of states, 2 runs (15 atoms, 4×4×4 k-mesh, 8×8×8 k-mesh for the density of states): 48 to 55 s each on 16 vCPUs (Intel Xeon).", "Of these, the runs added for the analysis of the shells (methods run: r²SCAN+rVV10) used 13 vCPU-minutes.", "Of these, the runs added for the analysis of the band edges (methods run: r²SCAN+rVV10) used 15 vCPU-minutes.", "A calculation may also rest on runs that weren't added for it."]}}